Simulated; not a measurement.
{"formula": "HfCrB4", "space_group": "Cmmm", "property": "plasma frequency and Fermi velocity", "method": {"name": "r²SCAN", "program": "The DFT code and BoltzTraP2 26.3.1", "known_error": "In our tests on 28 metals, its plasma frequencies missed the measured ones by 13% in the median and were mostly too high, most of all in the magnets Fe and FeSn, at 1.7 and 2.6 times the measured."}, "notes": ["BoltzTraP2 interpolated the bands from 1120 irreducible k-points. The sums over the Fermi surface are at 300 K, without spin–orbit coupling. The plasma frequency is Drude's, unscreened. All electrons are taken to have one mean free path λ, which isn't calculated. Correlations that make electrons heavier are left out.", "These are the figures of the magnetic order that is given, and can change much with that order.", "The remaining notes are on the crystal's structure and ground state.", "r²SCAN puts the magnetic metals Cr, Fe and Co too low in energy beside many of their compounds, so one that has been made can seem unstable, most of all where that element is among its competing phases.", "r²SCAN can give a metal moments that are too large, or that the real one lacks, and can choose the wrong order."], "values": {"plasma_frequency_eV": 3.03, "rms_fermi_velocity_1e5_m_per_s": 3.64, "resistivity_times_mean_free_path_1e-16_ohm_m2": 21.6, "lowest_plasma_frequency_eV": 2.63, "highest_plasma_frequency_eV": 3.32, "resistivity_times_mean_free_path_along_best_axis_1e-16_ohm_m2": 19.7, "resistivity_times_mean_free_path_along_worst_axis_1e-16_ohm_m2": 26.1}, "structure": {"cell": {"a": 7.142, "b": 9.133, "c": 3.266}, "sites": [["Hf", "4i", 0, 0.1987, 0], ["Cr", "4g", 0.3275, 0, 0], ["B", "4h", 0.1203, 0, 0.5], ["B", "4j", 0, 0.4058, 0.5], ["B", "8q", 0.2248, 0.3409, 0.5]], "relaxed_in": "r²SCAN", "starting_structure": "a calculated one, made by putting other elements into a structure from the Materials Project or the Crystallography Open Database and relaxing it with the learned potential PET-OMat"}, "ground_state": {"method": "r²SCAN", "program": "dft", "energy_above_hull_meV_per_atom": 22, "magnetic_order": "antiferromagnetic"}, "notes_on_the_results": {"notes": ["The plasma frequency is 3.32 eV along a, 3.10 along c and 2.63 along b, with a root mean square of 3.03. On their own k-mesh, these sums have 0.24 states per eV and atom at the Fermi level.", "The resistivity times λ is 19.7 × 10⁻¹⁶ Ω m² along a, 20.1 along c and 26.1 along b, with a harmonic mean of 21.6."]}, "run_times": {"this_property": ["r²SCAN single point with band energies, 8 runs (24 atoms, 400 k-points, spin-polarised): from 33 s (bands at 72 k-points) to 81 s (bands at 560 k-points) on 16 vCPUs (AMD EPYC), summing to 7.3 min.", "BoltzTraP2, band interpolation and Boltzmann transport, 4 runs (24 atoms, 10 bands): from 2 s (72 irreducible k-points) to 9 s (1,120 irreducible k-points) on 4 vCPUs (AMD EPYC), summing to 20 s.", "Together these used 2.0 vCPU-hours."]}}